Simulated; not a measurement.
{"formula": "Rb3Sr2NpO6", "space_group": "C2/m", "property": "refractive index and optical absorption", "method": {"name": "r²SCAN by independent particles, moved to HSE06's gap, without excitons, local fields, phonons or spin–orbit coupling", "program": "dft", "known_error": "We have no test on magnets, and in our tests on 54 other crystals with direct gaps over 1.2 eV, it missed the refractive index measured below the gap by 3% on average."}, "notes": ["Spin–orbit coupling, which is left out, splits a partly filled f shell, and may change the gap and this spectrum markedly.", "The onsets share the error of HSE06's gap. We have no test on such magnets, and in our tests on four magnetic dioxides of actinides HSE06 missed the measured gap by 0.3 eV on average.", "The remaining notes are on the crystal's structure and ground state.", "A partly filled 5f shell has several states in r²SCAN, and a calculation can end in one that is up to 0.1 eV per atom above the lowest, with another gap and another ranking of the magnetic orders.", "The ground state's moments on neptunium are the spins alone, without the orbital moments that spin–orbit coupling brings. The real moments on neptunium, and their order, may be quite different, or they may vanish.", "r²SCAN puts the filled 5f levels of neptunium too high and the empty ones too low, so the real gap may be much wider than r²SCAN's, as it was by 1.5 to 2 eV in our tests of three dioxides.", "With spin–orbit coupling a gap in r²SCAN is usually too narrow, so it needn't be nearer the real one than the gap without.", "r²SCAN can choose the wrong magnetic order, or give one to a crystal that really has none."], "caution": "Some of these results are doubtful; see the notes after them.", "structure": {"cell": {"a": 6.335, "b": 10.9, "c": 6.806, "beta": 107.81}, "sites": [["Rb", "2a", 0, 0, 0], ["Rb", "4g", 0, 0.3309, 0], ["Sr", "4h", 0, 0.1662, 0.5], ["Np", "2d", 0, 0.5, 0.5], ["O", "4i", 0.2697, 0, 0.6839], ["O", "8j", 0.2067, 0.3559, 0.6821]], "relaxed_in": "r²SCAN", "starting_structure": "a calculated one from the Alexandria database"}, "values": {"refractive_index_at_long_wavelengths": 1.79, "electronic_permittivity": 3.22, "refractive_index_at_589_nm": 1.82, "refractive_index_at_589_nm_by_polarisation": {"nearly perpendicular to the ab plane": 1.8, "at 6° from a": 1.83, "along b": 1.84}, "birefringence_at_long_wavelengths": 0.042, "birefringence_at_589_nm": 0.047, "abbe_number": 36, "onset_of_direct_absorption_at_1_per_μm_eV": 3.23, "onset_above_band_gap_eV": 0.18, "onset_of_direct_absorption_at_10_per_μm_eV": 5.38, "direct_absorption_at_589_nm_per_μm": 0, "efficiency_of_an_ideal_solar_cell_0.5_μm_thick_by_direct_absorption_percent": 1.4}, "ground_state": {"method": "r²SCAN", "program": "dft", "energy_above_hull_meV_per_atom": 0, "magnetic_order": "ferromagnetic", "kind_of_order_is_decided_in_this_method": false}, "notes_on_the_results": {"notes": ["Every transition is moved up by 1.91 eV, which makes the least direct gap 3.11 eV, as in HSE06. The band gap in HSE06 is 3.05 eV, and without phonons nothing is absorbed between the two.", "The transition across r²SCAN's least direct gap, at Γ, is forbidden or nearly so: its Kane energy 2|p|²/m is under 0.01 eV. No transition at that point up to 3.0 eV higher has a mean Kane energy of 1 eV.", "Some polarisation reaches 1 per μm at 3.17 eV, and each has done so by 3.36 eV. But they don't all reach it at once until 5.26 eV.", "Up to 10 eV, the mean ε₂, smoothed by 0.1 eV, has peaks of 1.5 at 5.8 eV, 3.9 at 7.4 eV and 2.9 at 8.3 eV.", "Sunlight (AM1.5G) offers 1.6 mA/cm² above the band gap of 3.05 eV, of which a film 500 nm thick on a mirror, with no reflection at its front, absorbs 0.5 by direct transitions. With only the radiative loss of a perfect absorber with that gap, a film's efficiency would be 1.4%. That is as uncertain as the absorption near the edge.", "The shift exceeds the gap that it corrects, so the strength of the absorption near the edge is uncertain. Where that absorption is strong, the index is uncertain too, even at long wavelengths. In a magnet one shift for all transitions is crude, and those within an ion's own shell, which colour many such crystals, are missing. With Np, spin–orbit coupling could lower the edge by anything from almost nothing to about 1.2 eV, and no value from this spectrum is corrected for that. If p, d or f levels of Np form a band edge, spin–orbit coupling mixes them, which can brighten a weak or forbidden transition, though not one that parity forbids, and can shrink the spread between polarisations. r²SCAN misplaces the f levels of Np, so the transitions from or to them are unreliable.", "The remaining notes are on the crystal's structure and ground state.", "The magnetic order is undecided, since the lowest states are too close to rank with confidence."]}, "run_times": {"this_property": ["HSE06 single point with band energies, 2 runs (12 atoms, 36 k-points, bands at 4 k-points, spin-polarised): 5.5 to 6.9 min each on 16 vCPUs (Intel Xeon).", "PBEsol+U single point, 3 runs (12 atoms, 18 k-points, spin-polarised): 17 to 48 s each on 4 vCPUs (Intel Xeon), summing to 98 s.", "PBEsol+U search for the lowest filling of the orbitals (12 atoms, 18 k-points, spin-polarised, light settings): 2.8 min on 4 vCPUs (Intel Xeon).", "r²SCAN single point with independent-particle optics, 2 runs (12 atoms, 192 k-points, spin-polarised): 70 s (1 k-point for the optics, 39 empty bands) and 3.2 min (67 empty bands, k·p interpolation between the k-points) on 16 vCPUs.", "Together these used 4.8 vCPU-hours."]}}